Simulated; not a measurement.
{"formula": "SrLa3NiCoO8", "space_group": "Pm", "property": "electric field gradients and quadrupole couplings", "method": {"name": "r²SCAN+U (U = 2.4 eV on Ni and 2.3 eV on Co)", "program": "our DFT code", "known_error": "In our tests on 74 crystals, none a known magnet or with a U, 83 quadrupole couplings lay typically 10% from the measured ones, but small ones can be far off, and in four salts with nearly degenerate d orbitals Fe's Mössbauer splittings were mostly 1.6 to 3 times too large."}, "notes": ["The gradients are for atoms at rest. Vzz is the tensor's principal value of largest size. A coupling is the size of eQVzz/h, for the isotope's tabulated quadrupole moment Q (Stone, IAEA, INDC(NDS)-0833, 2021). A site's number counts its element's sites in the structure's order.", "The gradient at Ni is less sure than the known error says. In our repeats of gradients over 0.3 × 10²¹ V/m² that passed our other checks, our DFT code's and VASP's sizes differed by over a quarter at 17 of 48 sites of Ni and 12 of 44 of Ir, against 4% of all others.", "The gradients are those of the magnetic state, whose order, uneven filling of the orbitals or slight distortion can give a site a gradient or an asymmetry that the structure's symmetry forbids. Where it makes a site's atoms differ, the largest is given. An NQR line leaves out the hyperfine field of that order, which would split it.", "The remaining notes are on the crystal's structure and ground state.", "In our tests on oxides, the gap in r²SCAN with a U missed measured ones by 0.5 eV on average, and was about as often too wide as too narrow.", "r²SCAN+U can choose the wrong magnetic order, or give one to a crystal that really has none.", "With a U, an order of the d orbitals can distort a crystal far more than it really does."], "caution": "Some of these results are doubtful; see the notes after them.", "values": {"sites": {"Sr": {"Vzz_1e21_V_per_m2": -3.95, "asymmetry": 0.04, "isotope": "87Sr", "quadrupole_coupling_size_MHz": 29.2, "highest_NQR_line_MHz": 4.86}, "La1": {"Vzz_1e21_V_per_m2": -12.0, "asymmetry": 0.26, "isotope": "139La", "quadrupole_coupling_size_MHz": 59.6, "highest_NQR_line_MHz": 12.7}, "La2": {"Vzz_1e21_V_per_m2": -15.7, "asymmetry": 0.02, "isotope": "139La", "quadrupole_coupling_size_MHz": 78.4, "highest_NQR_line_MHz": 16.8}, "La3": {"Vzz_1e21_V_per_m2": -15.7, "asymmetry": 0.19, "isotope": "139La", "quadrupole_coupling_size_MHz": 78.0, "highest_NQR_line_MHz": 16.7}, "Ni": {"Vzz_1e21_V_per_m2": 3.34, "asymmetry": 0.02, "isotope": "61Ni", "quadrupole_coupling_size_MHz": 13.1, "highest_NQR_line_MHz": 6.54}, "Co": {"Vzz_1e21_V_per_m2": -14.4, "asymmetry": 0.37, "Vzz_axis": "at 73° to its shortest bond (to O)", "isotope": "59Co", "quadrupole_coupling_size_MHz": 146, "highest_NQR_line_MHz": 30.8}, "O1": {"Vzz_1e21_V_per_m2": -1.21, "asymmetry": 0.99, "isotope": "17O", "quadrupole_coupling_size_MHz": 0.748, "highest_NQR_line_MHz": 0.198}, "O2": {"Vzz_1e21_V_per_m2": 0.82, "asymmetry": 0.35, "isotope": "17O", "quadrupole_coupling_size_MHz": 0.505, "highest_NQR_line_MHz": 0.148}, "O3": {"Vzz_1e21_V_per_m2": -1.86, "asymmetry": 0.17, "isotope": "17O", "quadrupole_coupling_size_MHz": 1.15, "highest_NQR_line_MHz": 0.343}, "O4": {"Vzz_1e21_V_per_m2": 0.74, "asymmetry": 0.11, "isotope": "17O", "quadrupole_coupling_size_MHz": 0.459, "highest_NQR_line_MHz": 0.137}, "O5": {"Vzz_1e21_V_per_m2": 8.14, "asymmetry": 0.32, "isotope": "17O", "quadrupole_coupling_size_MHz": 5.04, "highest_NQR_line_MHz": 1.48}, "O6": {"Vzz_1e21_V_per_m2": 7.99, "asymmetry": 0.05, "isotope": "17O", "quadrupole_coupling_size_MHz": 4.94, "highest_NQR_line_MHz": 1.48}}}, "structure": {"cell": {"a": 5.394, "b": 5.398, "c": 6.941, "beta": 112.86}, "sites": [["Sr", "1a", 0, 0, 0], ["La", "1a", 0.2801, 0, 0.5612], ["La", "1b", 0.5093, 0.5, 0.0075], ["La", "1b", 0.7798, 0.5, 0.5658], ["Ni", "1a", 0.6381, 0, 0.2787], ["Co", "1b", 0.1374, 0.5, 0.2766], ["O", "1a", 0.4677, 0, 0.9359], ["O", "1a", 0.8035, 0, 0.6129], ["O", "1b", 0.3229, 0.5, 0.6452], ["O", "1b", 0.9531, 0.5, 0.9286], ["O", "2c", 0.3893, 0.2593, 0.2878], ["O", "2c", 0.8997, 0.2577, 0.2916]], "relaxed_in": "r²SCAN+U (U = 2.4 eV on Ni and 2.3 eV on Co)", "starting_structure": "a calculated one from the Materials Project"}, "ground_state": {"method": "r²SCAN+U", "program": "our DFT code", "energy_above_hull_meV_per_atom": 0, "magnetic_order": "antiferromagnetic"}, "notes_on_the_results": {"notes": ["By Löwdin's projections, Co's d orbitals hold 7.16 electrons, and dxy + dx²−y² − (dxz + dyz)/2 − dz² is −0.74, with z along the axis of Vzz. These counts move charge from anions to cations, so they compare only between sites with like neighbours, and to about 0.03 electron. A positive imbalance makes Vzz more positive, but uneven p orbitals, which aren't counted, often outweigh it.", "Where the asymmetry is near 1, Vzz's sign and axis say little.", "The remaining notes are on the crystal's structure and ground state.", "The crystal's relaxation began in space group Amm2 with 14 atoms in the primitive cell, and didn't keep that symmetry.", "The electrons with a U may settle in several states, and this is the lowest that a search found in this cell."]}, "run_times": {"this_property": ["Our DFT code, r²SCAN+U single point with electric field gradients (28 atoms, 120 k-points, spin-polarised): 83 s on 16 vCPUs (AMD EPYC).", "Our DFT code, r²SCAN+U single point (28 atoms, 120 k-points, spin-polarised): 95 s on 16 vCPUs (AMD EPYC).", "Together these used 47 vCPU-minutes."]}}